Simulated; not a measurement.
{"formula": "CrSi2", "space_group": "P6_222", "property": "relaxed structure and ground state", "method": {"name": "PBE", "program": "dft", "in_general": "The crystal is relaxed with density functional theory in a plane-wave PAW code, using PBE, a GGA functional, with spin. DFT starts from a learned potential's guess (PET-MAD or PET-OMat) where that lies near the starting structure, and from the starting structure too where the guess goes far. A few collinear magnetic orders are tried wherever a moment survives, and the relaxation keeps the starting symmetry unless such an order lowers it. All this is at 0 K, for perfectly ordered crystals, without zero-point energy, spin–orbit coupling, a Hubbard U or long-range dispersion forces."}, "structure": {"cell": {"a": 4.406, "c": 6.363}, "sites": [["Cr", "3c", 0.5, 0, 0], ["Si", "6i", 0.1662, 0.3324, 0]], "relaxed_in": "PBE", "starting_structure": "a measured one from the Crystallography Open Database", "before_relaxation": {"space_group": "P6_222", "cell": {"a": 4.422, "c": 6.351}, "sites": [["Cr", "3c", 0.5, 0, 0], ["Si", "6i", 0.1667, 0.3334, 0]]}}, "values": {"volume_Å3_per_atom": 11.89, "density_g_per_cm3": 5.04, "formation_energy_eV_per_atom": -0.355, "band_gap_eV": 0.35, "least_direct_gap_eV": 0.53, "magnetic_order": "none"}, "measured": ["Measured at an unlisted temperature: a = 4.422 Å and c = 6.351 Å (Arkiv foer Kemi, Mineralogi och Geologi, A 11, 1, 1934; COD 1010033). Cells that old were often given in kX units, and so may be 0.2% too short. The relaxed volume is 0.5% smaller. In the measured cell, the relaxed fractional coordinates put every atom within 0.01 Å of its measured place."], "notes_on_the_results": {"notes": ["Relaxed CrSi₂: space group P6_222, 9 atoms in the primitive cell, 11.89 Å³ per atom, 5.04 g/cm³", "Neighbours: Cr has 10 Si (4 at 2.47, 4 at 2.54 and 2 at 2.55 Å) and 4 Cr at 3.06 Å. Si has 5 Si (2 at 2.47, 1 at 2.54 and 2 at 2.55 Å) and 5 Cr (2 at 2.47, 2 at 2.54 and 1 at 2.55 Å).", "Formation energy: −0.355 eV per atom, from antiferromagnetic bcc Cr (space group Im-3m) and Si (space group Fd-3m).", "Magnetism: no moments survive from a start with parallel spins.", "Band gap (PBE): 0.35 eV, indirect, from L to M. The least direct gap is 0.53 eV, at L."]}, "run_times": {"this_calculation": ["PBE single point, 3 runs (9 atoms): from 5 s (108 k-points, spin-polarised) to 9 s (486 k-points) on 4 vCPUs (AMD EPYC), summing to 21 s.", "PBE relaxation (9 atoms, 245 k-points, 5 steps): 5 s on 4 vCPUs (AMD EPYC).", "PBE single point with band energies, 2 runs (9 atoms, 245 k-points): 5 s (bands at 20 k-points) and 13 s (bands at 111 k-points) on 4 vCPUs (AMD EPYC).", "Together these used 2.9 vCPU-minutes."]}}